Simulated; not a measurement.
{"formula": "CuZn3InS5", "space_group": "P1", "property": "point defect", "of": {"defect": "In vacancy", "site": ["In", "1a", 0.499, 0.0616, 0.7994]}, "method": {"name": "HSE06 supercell at one k-point, with the atoms held where r²SCAN left them after a search in PBEsol, and corrected for its size", "program": "VASP 6.6.1, with our DFT code for the band gap and the permittivities, and pydefect 0.10.1 for the correction"}, "notes": ["VASP then ran HSE06 on six of the defect's structures and on the perfect cell, with the atoms held. Those are the states that were stable in r²SCAN or might become so, and the hybrid hasn't tested any other charge. The valence-band top is the perfect cell's highest level, moved by r²SCAN's step from its k-point to the true top, and the gap of 2.2 eV is HSE06's by our DFT code.", "At a charge of −1 or above, the vacancy's holes can bond the anions around it in many ways. So further starting structures brought those anions together, or moved one towards the empty site. The most promising new structures, if any, were also relaxed in r²SCAN, and count where it finds them clearly lower. A still lower one isn't ruled out.", "Only the nearest neighbours are listed, so longer bonds may be left out.", "The remaining notes are on the crystal's structure and ground state.", "r²SCAN puts Cu's and Ag's filled d levels too high, so such a compound's gap is typically 0.6 to 1.1 eV too narrow, and can close."], "caution": "Some of these results are doubtful; see the notes after them.", "structure": {"cell": {"a": 6.321, "b": 6.658, "c": 10.172, "alpha": 109.11, "beta": 90.02, "gamma": 89.97}, "sites": [["Cu", "1a", 0, 0, 0], ["Cu", "1a", 0.4993, 0.8712, 0.3973], ["Zn", "1a", 0.0033, 0.2028, 0.4015], ["Zn", "1a", 0.4972, 0.265, 0.2067], ["Zn", "1a", 0.496, 0.4629, 0.5892], ["Zn", "1a", 0.4987, 0.6697, 0.0017], ["Zn", "1a", 0.9903, 0.4022, 0.7944], ["Zn", "1a", 0.9972, 0.7995, 0.598], ["In", "1a", 0.499, 0.0616, 0.7994], ["In", "1a", 0.9978, 0.5984, 0.1997], ["S", "1a", 0.3627, 0.9988, 0.0099], ["S", "1a", 0.3657, 0.4143, 0.7971], ["S", "1a", 0.3674, 0.7907, 0.5868], ["S", "1a", 0.3694, 0.1957, 0.3999], ["S", "1a", 0.3907, 0.6001, 0.2006], ["S", "1a", 0.8624, 0.88, 0.4077], ["S", "1a", 0.8675, 0.2478, 0.1984], ["S", "1a", 0.8677, 0.6714, 0.9895], ["S", "1a", 0.8672, 0.4698, 0.5974], ["S", "1a", 0.8913, 0.0678, 0.8014]], "relaxed_in": "r²SCAN", "starting_structure": "a calculated one from the Materials Project"}, "values": {"host_band_gap_eV": 2.18, "stable_charges": null, "transition_levels": [{"charges": "+1/-1", "above_valence_band_eV": null, "below_conduction_band_eV": null}, {"charges": "-1/-2", "above_valence_band_eV": 0.99, "below_conduction_band_eV": 1.18}, {"charges": "-2/-3", "above_valence_band_eV": 1.44, "below_conduction_band_eV": 0.74}]}, "ground_state": {"method": "r²SCAN", "program": "our DFT code", "energy_above_hull_meV_per_atom": 11, "magnetic_order": "none"}, "notes_on_the_results": {"notes": ["Charges from +1 to −3 were calculated, in a supercell of 80 atoms whose images lie 12.0 Å apart. There, at one mean-value k-point, away from Γ, VASP relaxed 39 defect structures with PBEsol, and then, with r²SCAN, the best at each charge that the defect held. A relaxation stops, often at its first step in the second functional, once it is predicted to gain under 4 meV more in the first or 8 meV in the second, and that gain is counted. One that runs out of steps may have up to 50 meV left. The size correction (after Kumagai and Oba) uses a static permittivity of 8.9 to 9.6 by axis. Of two sites it is on the one that is lowest at a charge of −3, by 0.39 eV in PBEsol. Its other charges were started only there, and on another site its levels may differ.", "A hybrid can put a charge's structures and spins in another order than r²SCAN does, and tends to favour bonds between anions. So any other one that r²SCAN had relaxed was to be repeated too, if by r²SCAN's differences of energy it would come within 0.2 eV of being stable in HSE06, or within 0.8 eV where it has more such bonds than r²SCAN's choice. That added one run, at a charge of −1, but that changes none of the stable states.", "The level (−1/−2) lies 0.99 eV above the valence-band top and 1.18 eV below the conduction-band bottom. (−2/−3) lies 1.44 eV above the valence-band top and 0.74 eV below the conduction-band bottom.", "At a charge of −3, its 4 nearest S (at first 2.46 to 2.50 Å away) move about 0.15 Å inwards. At a charge of −2, with one unpaired electron and 73% of the atoms' spin on one Cu and one S, its 4 nearest S (at first 2.46 to 2.50 Å away) move about 0.1 Å inwards. At a charge of −1, one S atom nearby moves 1.0 Å towards the site, and then has 1 S at 2.14 Å and 2 Zn at 2.37 Å, while one other S atom moves 0.9 Å towards the site. At a charge of +1, one S atom nearby moves 2.3 Å, into the empty site, and then has 2 S at 2.12 Å.", "The study in r²SCAN has these doubts, which the hybrid hasn't tested. With the Fermi level at the conduction-band bottom, Zn on In's site and a distant vacancy of Zn together cost 1.7 eV less, so there this vacancy may turn into such a pair.", "Separate calculations, on this crystal or similar ones, suggest that, at a charge of 0, −1, −2 or −3, the vacancy may have a lower structure than this search found, in which an atom of another element has left its own site for the empty one. So the values that this is estimated to change most aren't given, and others may be off by some tenths of an eV. The other values and notes are for the structures that were found, which may persist behind a barrier that wasn't calculated."], "on_the_method": {"known_error": "This sort of defect wasn't checked systematically, but donors' levels deeper than 0.1 eV were 0.3 eV from measured ones on average, and anion vacancies' 0.5 eV."}}, "run_times": {"this_property": ["Our DFT code, r²SCAN single point (20 atoms, 24 k-points): 15 s on 4 vCPUs (AMD EPYC 9R45).", "Our DFT code, HSE06 single point (20 atoms, 36 k-points): 3.3 min on 32 vCPUs (AMD EPYC).", "Our DFT code, r²SCAN single point with band energies (20 atoms, 75 k-points, bands at 4 k-points): 21 s on 16 vCPUs (AMD EPYC).", "Our DFT code, r²SCAN DFPT Γ-point phonons, permittivity and Born charges with their ground state (20 atoms, 60 k-points, further k-points of its own for the field's response): 7.4 min on 16 vCPUs (AMD EPYC).", "pydefect, finite-size charge corrections, 56 runs: 1 to 5 s each on 4 vCPUs, summing to 2.2 min.", "Its runs, timed or not, include those on the perfect crystal, and the semilocal search for the defect's structures."]}}